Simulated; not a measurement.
{"material": "amorphous Si₈₃Sr₁₇ oxynitride with 67% N", "nominal_atomic_percent": {"N": 38.74, "O": 19.08, "Si": 35.01, "Sr": 7.17}, "how_its_cells_were_made": "The learned potential PET-MAD-S 1.6 cooled 6 melts of about 98 atoms (starting temperature 3400 to 4300 K) at 75 to 94 K/ps, with its pressure corrected to DFT's, to 45% of their starting temperature, and then to 300 K in a few ps. VASP, in r²SCAN+rVV10 without spin, then relaxed each glass's atoms and volume at 0 K. Springs kept the hot anions from pairing. So fast a quench leaves more disorder than a real glass has, and the composition may really crystallise or unmix.", "cell": "Number 6 of 6. One cell's values scatter about the glass's.", "atoms_in_the_cell": {"N": 38, "O": 18, "Si": 34, "Sr": 7}, "structure": {"method": "A learned potential's quench, last relaxed in r²SCAN+rVV10 by our DFT code.", "cubic_cell_side_angstrom": 10.822, "positions_angstrom": {"N": [[5.79, 2.06, 1.91], [6.13, 9.07, 6.0], [3.17, 0.2, 8.33], [5.33, 7.61, 0.65], [2.89, 8.6, 6.82], [6.83, 0.42, 4.3], [8.3, 0.75, 2.12], [1.25, 6.37, 5.96], [7.72, 3.66, 8.17], [3.47, 3.51, 2.17], [3.16, 7.42, 9.52], [3.64, 1.78, 10.6], [7.02, 0.8, 6.7], [5.85, 4.88, 0.83], [5.68, 10.06, 2.12], [5.2, 8.17, 8.55], [5.76, 0.9, 9.04], [8.63, 1.2, 9.04], [10.34, 1.44, 0.33], [10.22, 4.09, 6.61], [2.97, 6.1, 1.15], [7.68, 3.95, 2.88], [8.21, 2.71, 5.26], [3.89, 5.98, 7.06], [10.43, 5.09, 3.97], [2.91, 4.38, 4.8], [7.32, 4.81, 5.8], [4.73, 5.92, 3.17], [7.64, 9.55, 8.29], [1.57, 3.61, 0.09], [0.49, 9.05, 5.52], [9.03, 7.42, 9.64], [10.0, 9.74, 9.92], [1.69, 0.54, 6.34], [7.82, 2.95, 0.27], [4.12, 9.9, 10.72], [10.06, 3.38, 1.8], [0.7, 7.62, 0.2]], "O": [[5.44, 3.5, 4.41], [7.29, 8.04, 2.3], [3.43, 0.7, 2.14], [8.93, 6.07, 2.03], [9.74, 8.29, 3.27], [3.68, 4.34, 10.1], [7.38, 9.39, 0.06], [0.51, 1.06, 8.77], [0.65, 0.44, 3.78], [2.43, 2.73, 8.24], [7.23, 7.09, 7.19], [9.61, 0.4, 5.59], [0.55, 7.99, 8.16], [7.66, 7.08, 4.43], [3.15, 8.89, 2.42], [9.94, 3.62, 9.76], [4.32, 0.13, 5.79], [9.46, 6.6, 6.1]], "Si": [[7.09, 3.75, 4.45], [6.67, 0.66, 2.57], [4.5, 8.34, 10.12], [4.29, 0.46, 9.65], [3.75, 7.45, 7.87], [2.9, 4.45, 0.81], [6.68, 3.55, 1.43], [3.97, 10.05, 1.67], [6.49, 8.53, 7.52], [2.17, 7.01, 10.78], [5.95, 10.7, 5.71], [8.09, 1.08, 5.36], [7.21, 0.44, 8.38], [8.58, 3.76, 6.66], [9.33, 4.62, 2.75], [0.46, 10.71, 5.26], [1.2, 8.05, 6.64], [10.55, 5.4, 5.65], [1.84, 1.19, 7.91], [4.19, 4.39, 3.66], [8.52, 7.31, 3.0], [2.78, 3.01, 9.8], [6.44, 8.83, 1.22], [10.61, 8.06, 9.65], [8.44, 8.97, 9.7], [10.8, 3.13, 0.25], [3.11, 10.34, 6.76], [4.13, 2.03, 1.49], [10.08, 0.58, 9.67], [8.46, 2.88, 9.47], [7.85, 6.34, 5.89], [4.92, 6.09, 1.5], [2.74, 5.52, 5.98], [8.94, 2.02, 1.28]], "Sr": [[5.03, 8.14, 4.04], [1.04, 2.85, 3.9], [8.89, 8.96, 5.8], [10.46, 10.14, 1.86], [1.2, 7.23, 3.22], [5.38, 3.07, 7.28], [7.29, 5.76, 9.71]]}}, "density": {"method": "The volume that VASP's r²SCAN+rVV10 gave after the learned potential's quench.", "known_error": "It was 4% from the measured density (root mean square) in 45 oxide glasses and dense films.", "g_per_cm3": 3.13}, "thermal_conductivity": {"method": "Calculated by the harmonic theory of Allen and Feldman, in r²SCAN+rVV10 without spin, by our plane-wave PAW DFT code. That relaxed the cell's atoms again at its volume, to 0.003 eV/Å, and found its force constants by perturbation theory, at 500 eV and Γ. They were interpolated to 4×4×4 wavevectors, with the long-ranged forces of the Born charges. A mode's diffusivity sums its couplings to the others by the heat flux, and we gave that sum's delta function a Gaussian's standard deviation of 1.6 meV, which is four spacings of the lower half of the modes. The modes have Bose–Einstein statistics, and the structure is frozen at every temperature. Anharmonicity, the long free paths of sound waves, any electrons' heat and a film's interfaces are left out.", "known_error": "It usually reads low, and it failed its check on films. For about 55 bulk oxide glasses at room temperature, it gave a median 0.8 of the measured value, and 0.65 to 1.1 for eight in ten. About a quarter of those were measured as diffusivities, which we multiplied by our own heat capacities. For 19 oxide and nitride films the median was 0.8 too, but that range was 0.5 to 1.6, and it predicted the changes between one laboratory's films no better than assuming none. In–Zn and In–Ga–Zn oxides read 0.45 to 0.75, and no oxide of Hf or Zr could be checked. Other temperatures are nearly unchecked, and the cold values can be much lower still, as Si₃N₄'s was at 100 K.", "at_300_k_w_per_m_k": 0.928, "along_x_y_and_z_at_300_k_w_per_m_k": [0.99, 0.877, 0.916], "by_temperature_w_per_m_k": {"100 K": 0.382, "150 K": 0.582, "200 K": 0.731, "250 K": 0.843, "300 K": 0.928, "400 K": 1.04, "500 K": 1.11, "600 K": 1.16}}, "dielectric_response": {"method": "Perturbation theory in r²SCAN+rVV10 by our DFT code, on a shifted 2×2×2 mesh, with the ions' part from the harmonic modes at Γ. One soft mode can dominate that part in a cell.", "known_error": "These weren't themselves checked against measurements. In 356 oxide cells both constants were a median 2% above those of a method in VASP, whose static constant erred by about 25% against measured oxides. That one was 1.6 to 1.8 times too high for five of nine films with much La or Zr, and only 0.4 to 0.6 of the four highest measured constants, those of Nb₂O₅, SrTa₂O₆, LaLuO₃ and a bismuth borate.", "electronic_dielectric_constant": 3.44, "static_dielectric_constant": 10.1, "mean_born_charges_e": {"N": -2.32, "O": -1.95, "Si": 3.11, "Sr": 2.53}}, "run_times": ["r²SCAN+rVV10 relaxation, perturbation theory with a field and Allen–Feldman sums in our DFT code (97 atoms): 381 s on 16 vCPUs (AMD EPYC)."]}